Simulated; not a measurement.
{"formula": "Ag2GeF6", "space_group": "P2_1/c", "property": "orbital make-up of the electronic states", "method": {"name": "r²SCAN, with Löwdin's projections of the states", "program": "our DFT code", "known_error": "In our tests on 61 crystals, our DFT code and VASP agreed within 0.05 eV on a centre and 1 point on a share nine times in ten, but another choice of orbitals often changes a share by 10 to 60% of itself, and typically moves a centre by 0.1 eV, or by 0.3 for an early metal's d and 0.7 for a metal's p."}, "notes": ["Our DFT code projects the states on free atoms' orbitals, made orthogonal by Löwdin's method, and our own script averages over energy, so counts and shares are approximate.", "A shell's centre is the mean energy of the middle 80% of its filled states, over all its element's atoms, and its marks are the means around their 10% and 90% points. Its count includes its share of the bonds, so a formally empty shell has one too.", "What a shell has below the lowest energy that is counted, as in the 2s bands of N, O and F, is left out, so its count can be short.", "Energies are from the valence-band top, and states are counted down to −12 eV, or −17 for Ge 4s. A shell may have gaps between its marks, so its centre is a mean and needn't be a level. Weight in a distant band can pull a mark far out, and the centre too.", "The shares of the highest filled and the lowest empty state are means over any states that are degenerate with them. Those within 0.3 eV can differ, since a flatter band nearby can outweigh that state.", "The remaining notes are on the crystal's structure and ground state.", "r²SCAN puts Cu's and Ag's filled d levels too high, so such a compound's gap is typically 1 to 2 eV too narrow, and can close."], "caution": "Some of these results are doubtful; see the notes after them.", "values": {"filled_shells": {"Ag 4d": {"electrons_per_atom": 10.0, "centre_eV": -0.51, "lower_mark_eV": -1.9, "upper_mark_eV": -0.1}, "Ge 4s": {"electrons_per_atom": 0.5, "centre_eV": -8.6, "lower_mark_eV": -8.7, "upper_mark_eV": -8.4}, "Ge 4p": {"electrons_per_atom": 0.7, "centre_eV": -5.9, "lower_mark_eV": -6.1, "upper_mark_eV": -4.3}, "F 2p": {"electrons_per_atom": 5.6, "centre_eV": -3.91, "lower_mark_eV": -6.2, "upper_mark_eV": -2.3}}, "shares_within_0.3_eV_of_the_valence_band_top_percent": {"Ag 4d": 89, "F 2p": 11}, "shares_within_0.3_eV_of_the_conduction_band_bottom_percent": {"Ge 4s": 9, "F 2p": 4, "Ag 4d": 1, "the rest": 86}, "shares_of_the_highest_filled_state_percent": {"Ag 4d": 86, "F 2p": 14}, "shares_of_the_lowest_empty_state_percent": {"Ge 4s": 8, "F 2p": 2, "Ag 4d": 1, "the rest": 88}}, "structure": {"cell": {"a": 5.421, "b": 7.122, "c": 7.275, "beta": 121.33}, "sites": [["Ag", "4e", 0.2906, 0.061, 0.6703], ["Ge", "2a", 0, 0, 0], ["F", "4e", 0.2015, 0.716, 0.5627], ["F", "4e", 0.1409, 0.0374, 0.2821], ["F", "4e", 0.308, 0.1254, 1.0257]], "relaxed_in": "r²SCAN", "starting_structure": "a calculated one from the Alexandria database"}, "ground_state": {"method": "r²SCAN", "program": "our DFT code", "energy_above_hull_meV_per_atom": 0, "magnetic_order": "none"}, "notes_on_the_results": {"notes": ["The rest of the states lies in shells that aren't named, such as most elements' outer s, or in no orbital, as between the atoms. At the conduction-band bottom it is so large that the named shells are a poor description. Most metals' empty p shells aren't projected on, so their neighbours' counts and shares take in part of that weight.", "The remaining notes are on the crystal's structure and ground state.", "The crystal's relaxation moved far from the starting structure."]}, "run_times": {"this_property": ["Our DFT code, r²SCAN single point with density of states (18 atoms, 80 k-points, 792-point k-mesh for the density of states): 28 s on 16 vCPUs (AMD EPYC)."]}}